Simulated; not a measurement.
{"step": "MoO2(acac)2* + O* → MoO2(CH3C(O)CHC(CH2)O)(acac)* + OH*", "abbreviations": {"acac": "acetylacetonate, C5H7O2"}, "face": "Mo(321)", "about": "Part of a network of reactions for the thermal atomic layer deposition of Mo on itself. The slab was cut from the crystal at rev-vdW-DF2's lattice (a = 3.149 Å), and is 8.2 Å thick, with its lowest 45% of atoms held. It has narrow (110) terraces, between close-packed steps. In rev-vdW-DF2's tests of this slab with Cl, CO and an adatom, a finer k-mesh than the energies' moved an energy of adsorption by up to 0.02 eV (0.9%), a wider cell (where the site was the same) by 0.010 eV (0.5%), and more held layers by 0.007 eV (0.4%), where the percentages are of those energies' mean size.", "method": "Plane-wave PAW DFT in our DFT code. rev-vdW-DF2 made the structures and vibrations, from starts that learned potentials proposed, and r²SCAN+rVV10, optB88-vdW and RPBE are single points on those structures. optB88-vdW is close kin to rev-vdW-DF2, so their agreement shows little, and RPBE has no dispersion, so it binds large fragments too weakly. A star marks what is adsorbed. Each fragment is alone in its cell on a clean face, where a film that grows is crowded and rough. Energies are electronic, with no zero-point energy unless they say so. The slab is Mo99, with its lowest 45 atoms held, in a cell of 1.67 nm² by 27.5 Å, with a dipole correction. Its k-mesh is 2×2 shifted for structures and 2×2 shifted for energies, which are extrapolated from a Gaussian smearing of 0.2 eV. Each energy had a search for lower electronic states. rev-vdW-DF2's also tested for a magnet, and the other methods have spin only where it found one. Wavenumbers are with the slab held still, so by the reduced mass the stretch of a bond to one of its atoms is too low, by up to about half where that atom is much the lighter. Reactants and products are each at their lowest found, and apart, from runs that aren't among those timed here. For a metal complex that any cycle doses, a whole silane, H2, O2, O3 and N2O, that is only among the forms in which it lands from the gas. Atoms count as bonded within 1.22 times the sum of their covalent radii plus 0.1 Å, and hollows of different stacking aren't told apart.", "search": "The learned potential PET-MAD began 18 scans and 40 guesses with the bonds half made, and refined the lowest, which it also tried at 24 other places. Another learned potential climbed from 32 copies of the lowest tops. A second search began from a low pose of MoO2(acac)2* that DFT had relaxed. DFT tried 5 of the lowest paths, and a lower one may exist. Moves between sites and conformers are taken to be faster than the step. One calculator jumped between all these structures, which is the likely cause of any warning on its trajectory's energy.", "known_errors": ["Against 15 barriers of small molecules on Ru, Rh, Ir and NiAl, derived from measurements (three are those of functionals that match molecular beams, one of them RPBE), the mean absolute error was 0.41 eV (46% of the mean size) in rev-vdW-DF2, 0.50 (55%) in r²SCAN+rVV10, 0.35 (39%) in optB88-vdW and 0.16 (18%) in RPBE. On average rev-vdW-DF2 put the 7 from the gas 0.56 eV (77%) too low, the 5 splittings on the surface 0.29 eV (31%) too low and the 3 recombinations 0.28 eV (22%) too high. In rev-vdW-DF2, 29 differences between them of over 0.2 eV (0.87 on average) were 58% off, and 86% had the right sign. So rev-vdW-DF2 missed our pass mark (0.2 eV and 25%, with differences under 50% off and 85% right in sign). RPBE met it. Trends between faces are barely tested. No measured case had a halogen, a precursor or a large ligand, or was on Mo or a silicide.", "In all 26 whole reactions that were checked against tabulated enthalpies (of metal halides, carbonyls and RuO₄), all four methods put the way from the gaseous precursor to the film too far uphill, by a mean 1.6 to 1.9 eV a molecule (47% to 57% of the mean size). Their spread doesn't show this error, and how it's shared among the steps is unknown.", "A random 162 steps were searched again on PET-MAD alone, about three times as hard and from another seed. In rev-vdW-DF2 its top was over 0.1 eV lower (about 14% of a typical barrier) in 24, and that much higher in 11. Only 10 of the lower ones were converged saddles that lead to the products, and those were at most 0.5 eV lower.", "As a test of the program alone, VASP made r²SCAN+rVV10 single points on the same structures for 1099 steps of smaller fragments without spin. Its barriers differed from our DFT code's by a mean 0.004 eV (0.6% of their mean size), and by at most 0.03."], "outcome": "The top is a saddle that was converged on DFT's forces, with a negative curvature along its mode. DFT relaxations from its two sides gave the structures before and after it. Those could stop at 0.05 eV/Å, so either may be a shelf and no true minimum.", "top_above_the_reactants_eV": {"rev-vdW-DF2": 1.5, "r²SCAN+rVV10": 1.56, "optB88-vdW": 1.46, "RPBE": 2.04, "range": "0.58 eV, 35% of their mean size (0.10 eV without RPBE)"}, "reaction_energy_eV": {"rev-vdW-DF2": -0.7, "r²SCAN+rVV10": -0.85, "optB88-vdW": -0.51, "RPBE": -0.04, "range": "0.81 eV, 154% of their mean size (0.34 eV without RPBE)", "signs": "agree"}, "rates": {"about": "By transition-state theory, at kT/h over the highest in free energy of the top and the two sides, with no tunnelling, diffusion or count of equivalent paths. Where two fragments meet, a constant is per site, and is to be multiplied by both coverages. The adsorbate's atoms vibrate harmonically on a rigid slab, with imaginary modes and those under 50 cm⁻¹ raised to that, which understates the entropy of what is loosely bound.", "°C": [200, 300, 400], "forward": {"rev-vdW-DF2_zero_point_change_to_the_top_eV": -0.1, "rev-vdW-DF2_prefactor_over_the_top_at_300_°C_per_s": "2.1e+11", "log10_rate_constant_per_s": {"rev-vdW-DF2": [-3.6, -1.0, 0.8], "r²SCAN+rVV10": [-4.2, -1.5, 0.4], "optB88-vdW": [-3.2, -0.7, 1.1], "RPBE": [-9.4, -5.8, -3.2], "range": [6.2, 5.1, 4.3], "range_without_RPBE": [1.0, 0.8, 0.7]}}, "backward": {"rev-vdW-DF2_zero_point_change_to_the_top_eV": -0.05, "rev-vdW-DF2_prefactor_over_the_top_at_300_°C_per_s": "1.1e+13", "log10_rate_constant_per_s": {"rev-vdW-DF2": [-9.9, -5.9, -3.0], "r²SCAN+rVV10": [-12.1, -7.7, -4.6], "optB88-vdW": [-7.3, -3.8, -1.3], "RPBE": [-8.6, -4.8, -2.1], "range": [4.8, 3.9, 3.3], "range_without_RPBE": [4.8, 3.9, 3.3]}}}, "in_rev-vdW-DF2": {"apart": {"MoO2(acac)2*": "Mo to 6 Mo; O to 2 Mo (×3); C to 1 Mo; C to 3 Mo; H to 1 Mo; C to 2 Mo; O to 3 Mo", "O*": "O to 3 Mo", "MoO2(CH3C(O)CHC(CH2)O)(acac)*": "Mo to 6 Mo; C to 2 Mo (×2); H to 1 Mo (×2); C to 1 Mo (×5); O to 2 Mo (×3); O to 1 Mo; O to 3 Mo", "OH*": "O to 2 Mo"}, "along_the_path": {"before": {"eV_against_the_top_on_the_structures_mesh": -0.83, "parting_C2–H5_Å": 1.1, "forming_H5–O32_Å": 2.51, "bonded": "Mo to 5 Mo; C to 1 Mo (×4); O to 1 Mo (×3); C to 2 Mo; O to 2 Mo (×2); O to 3 Mo (×2)"}, "top": {"eV_against_the_top_on_the_structures_mesh": 0.0, "parting_C2–H5_Å": 1.42, "forming_H5–O32_Å": 1.2, "bonded": "Mo to 5 Mo; O to 1 Mo (×3); C to 2 Mo; C to 1 Mo (×3); O to 2 Mo (×2); O to 3 Mo (×2)"}, "after": {"eV_against_the_top_on_the_structures_mesh": -0.21, "parting_C2–H5_Å": 2.04, "forming_H5–O32_Å": 1.0, "bonded": "Mo to 5 Mo; O to 1 Mo (×3); C to 2 Mo; C to 1 Mo (×3); O to 2 Mo (×2); O to 3 Mo (×2)"}}, "at_the_top": {"bonds_to_the_slab_Å": {"Mo1–Mo(s)": [2.53, 2.69, 2.79, 3.07, 3.39], "O7–Mo(s)": [2.21], "C8–Mo(s)": [2.46, 2.55], "C10–Mo(s)": [2.22], "O15–Mo(s)": [2.09, 2.32], "C20–Mo(s)": [2.23], "O21–Mo(s)": [2.14, 2.14, 2.2], "C22–Mo(s)": [2.52], "O29–Mo(s)": [2.19], "O30–Mo(s)": [1.93], "O31–Mo(s)": [2.04, 2.1, 2.21], "O32–Mo(s)": [1.97, 2.09]}, "own_bonds_Å": {"C2–C6": 1.4, "Mo1–O7": 2.27, "C6–O7": 1.36, "C6–C8": 1.46, "C8–C10": 1.5, "C10–C11": 1.51, "Mo1–O15": 2.17, "C10–O15": 1.45, "C16–C20": 1.51, "C20–O21": 1.43, "C20–C22": 1.47, "C22–C24": 1.4, "C24–C25": 1.5, "Mo1–O29": 2.33, "C24–O29": 1.33, "Mo1–O30": 1.93, "Mo1–O31": 2.15, "H5–O32": 1.2}, "bader_charge_e": -4.56, "bader_charges_e": {"Mo1": 1.35, "C2": -0.16, "C6": 0.53, "O7": -1.15, "C8": -0.28, "C10": 0.18, "C11": 0.03, "O15": -1.1, "C16": 0.03, "C20": 0.24, "O21": -1.1, "C22": -0.17, "C24": 0.62, "C25": 0.02, "O29": -1.12, "O30": -0.99, "O31": -1.1, "O32": -1.1}, "work_function_eV": {"clean": 4.46, "with_it": 3.95}, "d_band_centre_of_the_bonded_atoms_when_clean_eV": -0.18, "largest_move_of_a_slab_atom_Å": 0.34, "wavenumbers_cm-1": "1260i 74 92 97 101 117 129 143 145 153 164 177 193 207 211 225 228 239 249 254 262 269 281 285 321 331 357 364 404 408 415 436 443 447 472 476 494 498 539 541 551 574 598 622 629 633 679 745 781 789 840 878 891 915 932 940 961 996 1001 1003 1009 1048 1073 1134 1171 1186 1209 1227 1245 1291 1306 1340 1347 1348 1373 1408 1410 1414 1415 1423 1423 1480 1485 2884 2892 2935 2959 2961 2991 2993 3004 3016 3027 3038 3066 3115", "structure_Å": "Mo1 0.00 0.00 1.10; C2 -3.32 1.67 3.22; H3 -3.63 0.64 3.37; H4 -3.31 2.31 4.11; H5 -4.34 2.28 2.44; C6 -2.35 1.91 2.23; O7 -2.06 0.91 1.36; C8 -1.79 3.24 1.99; H9 -2.08 3.94 2.79; C10 -0.32 3.33 1.67; C11 0.61 3.67 2.81; H12 1.64 3.80 2.44; H13 0.29 4.60 3.30; H14 0.61 2.86 3.57; O15 0.14 2.16 0.96; C16 1.20 -6.02 2.37; H17 1.58 -5.60 3.32; H18 0.50 -6.84 2.59; H19 2.04 -6.44 1.80; C20 0.51 -4.95 1.56; O21 1.42 -4.07 0.89; C22 -0.59 -4.23 2.21; H23 -1.31 -4.88 2.71; C24 -0.62 -2.88 2.61; C25 -1.70 -2.35 3.50; H26 -2.42 -3.12 3.78; H27 -1.23 -1.94 4.41; H28 -2.23 -1.52 3.00; O29 0.32 -2.01 2.24; O30 1.84 0.12 1.66; O31 -1.36 -1.58 0.53; O32 -4.92 2.88 1.57; Mo(s) -1.82 -1.33 -1.44; Mo(s) 0.55 0.06 -1.53; Mo(s) -1.45 1.63 -0.63; Mo(s) 0.72 -2.21 0.09; Mo(s) 2.88 -0.58 0.21; Mo(s) -3.51 3.40 0.12; Mo(s) -1.14 4.62 0.06; Mo(s) 0.95 3.04 -0.76; Mo(s) 0.27 -5.14 -0.65; Mo(s) 2.81 -3.75 -0.70; Mo(s) -1.80 -3.58 0.10; Mo(s) -5.89 1.98 0.11"}}, "notes": ["Whatever has over nine atoms other than H is in a wider cell than the rest. Each energy is taken against its own cell's clean slab."], "run_times": ["a search for a fragment's poses with the learned potential PET-MAD (130 atoms): 2,681 s on 16 vCPUs (Intel Xeon).", "a search for a step's saddles with the learned potential PET-MAD, 2 runs (131 atoms): 2,601 to 3,924 s each on 16 vCPUs (AMD EPYC).", "rev-vdW-DF2 search for a saddle and its ends in our DFT code, with the learned potential PET-MAD choosing the steps, 3 runs (131 atoms): 1,593 to 3,613 s each on 16 vCPUs (Intel Xeon).", "rev-vdW-DF2 relaxation of a slab in our DFT code (99 atoms): 82 s on 16 vCPUs (AMD EPYC).", "rev-vdW-DF2 single point on a slab in our DFT code, with a search for lower electronic states, 3 runs (99 to 131 atoms): 55 to 1,094 s each on 16 vCPUs (AMD EPYC).", "r²SCAN+rVV10 single point on a slab in our DFT code, with a search for lower electronic states, 2 runs (99 to 131 atoms): 239 to 319 s each on 16 vCPUs (AMD EPYC).", "optB88-vdW single point on a slab in our DFT code, with a search for lower electronic states, 2 runs (99 to 131 atoms): 105 to 172 s each on 16 vCPUs (AMD EPYC, Intel Xeon).", "RPBE single point on a slab in our DFT code, with a search for lower electronic states, 2 runs (99 to 131 atoms): 40 to 122 s each on 16 vCPUs (AMD EPYC, Intel Xeon).", "searches for saddles and their ends with a learned potential, and not DFT (131 atoms): 26 s on one shared H100.", "rev-vdW-DF2 force constants of an adsorbate by finite differences in our DFT code, 6 runs (131 atoms): 1,430 to 5,831 s each on 16 vCPUs (AMD EPYC, Intel Xeon)."]}